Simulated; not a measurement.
{"property": "how strain changes a point defect's energies", "host": "zinc-blende CdTe", "formula": "CdTe", "defect": "Ag on a site of Cd paired with an interstitial H", "symbol": "Ag_Cd–H_i", "method": "Plane-wave PAW DFT, in a supercell of 256 sites with one k-point away from Γ, Gaussian smearing of 0.01 eV and no symmetry, at 0 K and without vibrations, dispersion or spin–orbit coupling. Each charge starts from its own lowest site, structure and spin, which a search of many sites, rebonded shapes and random moves had found in r²SCAN and HSE06, without strain and with an older build. HSE06 relaxed the atoms to 0.005 eV/Å without strain, and to 0.01 at each strain of the series. DD-r²SCAN and r²SCAN each moved the atoms again, without strain. Each method has its own lattice and elastic constants, and its cutoff's middle is 510 eV in HSE06, 570 eV in DD-r²SCAN and 570 eV in r²SCAN. DD-r²SCAN is a dielectric-dependent global hybrid on r²SCAN, whose 13.3% of exact exchange is the inverse of r²SCAN's optical permittivity. Each relaxed cell was searched for lower electronic states. A strained one starts from the unstrained structure and magnetic order, so another form may come lower under strain. Dipoles come from the stress less the perfect supercell's, averaged over the defect's own symmetry.", "known_error": "Against measurements, and as a share of their mean size, HSE06 missed the volumes of 12 dopants in Si, Ge, GaAs and diamond by 20% on average, the pressure shifts of 16 levels in Si, Ge, GaAs and InP by 19%, and the traceless dipoles of 6 defects in Si and diamond by 26%, with every clear sign right. Most of those levels' shifts are largely the band's own. No other host was checked, and so no oxide or nitride.", "definitions": "Strain and stress are positive in tension. The conventional cell's a lies along x and its b in the plane of x and y, and tensors are listed as xx, yy, zz, yz, xz and xy. The elastic dipole is minus the formation energy's slope in the strain, with the atoms' chemical potentials fixed. The relaxation volume is that energy's slope in the pressure, where 1 Å³ is 6.24 meV/GPa. It's the crystal's change of volume at a fixed number of sites. An atom's listed neighbours are only its nearest, and may leave out bonds that are over about a tenth longer. Under biaxial strain the crystal is a film on the named plane with a free face, and under uniaxial stress a bar along the named direction with free sides, both by linear elasticity. Slopes are for the printed orientation under each equivalent plane or direction. The series takes at each sign the one that lowers the energy most, as if the defect could turn.", "notes": [], "host_crystal": {"space_group": "F-43m", "a_b_c_Å": {"HSE06": [6.564, 6.564, 6.564], "DD-r²SCAN": [6.542, 6.542, 6.542], "r²SCAN": [6.557, 6.557, 6.557]}, "volume_per_atom_Å3": {"HSE06": 35.35, "DD-r²SCAN": 34.99, "r²SCAN": 35.25}, "bulk_modulus_GPa": {"HSE06": 40, "DD-r²SCAN": 42, "r²SCAN": 40}, "elastic_constants_in_HSE06_GPa": {"C11": 52, "C12": 33, "C44": 20}, "band_gap_eV": {"HSE06": 1.5, "DD-r²SCAN": 1.83, "r²SCAN": 1.17}, "gap_under_pressure_meV_per_GPa": {"HSE06": 86.0, "DD-r²SCAN": 83.1, "r²SCAN": 79.6}}, "states": [{"charge": 0, "net_spin_μB": 0, "structure_in_HSE06": {"point_group_within_0.04_Å": "3m", "in_words": "One H lies between the sites, with 1 Te at 1.68 Å and 1 Ag at 2.14 Å. One Ag has 1 H at 2.14 Å and 3 Te at 2.73 Å, and lies 0.61 Å from a site of Cd, which in the perfect crystal has 4 neighbours at a mean 2.84 Å. The host's other largest moves are Te by 0.37 Å.", "nearest_atoms_Å": ["Ag -0.62 0.62 -0.62", "H 0.62 -0.62 0.62", "Te 1.59 -1.59 1.59", "Te 1.41 1.92 -1.92", "Te -1.92 -1.41 -1.92", "Te -1.92 1.92 1.41"]}, "Bader_charges_and_volumes_in_HSE06": "H -0.17 e and 8.5 Å³; Ag +0.15 e and 26.9 Å³; the perfect host's Cd +0.63 e and 24.9 Å³; the perfect host's Te -0.63 e and 45.7 Å³", "elastic_dipole_eV": {"HSE06": [2.5, 2.5, 2.5, 0.2, -0.2, 0.2], "DD-r²SCAN": [2.4, 2.4, 2.4, 0.3, -0.3, 0.3], "r²SCAN": [2.1, 2.1, 2.1, 0.3, -0.3, 0.3]}, "relaxation_volume_Å3": {"HSE06": 10.3, "DD-r²SCAN": 9.1, "r²SCAN": 8.2}, "slopes_of_the_formation_energy": {"meV_per_%_of_biaxial_strain": {"(0 0 1), (0 1 0), (1 0 0)": {"HSE06": -18, "DD-r²SCAN": -16, "r²SCAN": -13}}, "meV_per_%_of_strain_under_uniaxial_stress": {"[1 1 0], [1 0 -1], [0 1 1]": {"HSE06": -10, "DD-r²SCAN": -11, "r²SCAN": -10}, "[1 -1 0], [0 1 -1], [1 0 1]": {"HSE06": -7, "DD-r²SCAN": -5, "r²SCAN": -3}}}}], "agreement_of_the_methods": "Each of the defect's volumes and slopes has 3 methods. Of the 3 that aren't close to zero, they agree on every sign, and their range is a median 20% of the largest size.", "series_in_HSE06": {"hydrostatic_pressure": {"volume_change_%": [-1.5, 0.0, 1.5], "pressure_GPa": [0.61, 0.0, -0.57], "band_gap_eV": [1.553, 1.501, 1.45], "charge_0": {"change_in_formation_energy_meV": [38, 0, -38], "mean_distance_from_H_to_its_1_nearest_Te_Å": [1.683, 1.683, 1.682], "mean_distance_from_Ag_to_its_1_nearest_H_Å": [2.104, 2.143, 2.189]}}, "biaxial_strain_on_(0 0 1)_unless_another_is_named": {"strain_%": [-2.0, -1.0, 0.0, 1.0, 2.0], "stress_GPa": [-0.88, -0.43, 0.0, 0.41, 0.79], "volume_change_per_unit_strain": 0.7, "band_gap_eV": [1.487, 1.497, 1.501, 1.428, 1.357], "charge_0": {"change_in_formation_energy_meV": [28, 16, 0, -20, -42], "mean_distance_from_H_to_its_1_nearest_Te_Å": [1.684, 1.683, 1.683, 1.682, 1.681], "mean_distance_from_Ag_to_its_1_nearest_H_Å": [2.118, 2.124, 2.143, 2.166, 2.195]}}, "uniaxial_stress_along_[1 1 0]_unless_another_is_named": {"strain_%": [-1.0, 0.0, 1.0], "stress_GPa": [-0.42, 0.0, 0.41], "volume_change_per_unit_strain": 0.35, "band_gap_eV": [1.472, 1.501, 1.465], "charge_0": {"direction": ["[1 -1 0]", null, "[1 1 0]"], "change_in_formation_energy_meV": [6, 0, -11], "mean_distance_from_H_to_its_1_nearest_Te_Å": [1.683, 1.683, 1.682], "mean_distance_from_Ag_to_its_1_nearest_H_Å": [2.127, 2.143, 2.145]}}}, "run_times": ["HSE06 relaxation and search for lower states of the perfect supercell, in the DFT code (256 atoms): 231 s on one H200.", "HSE06 relaxation and search for lower states, in the DFT code (257 atoms): 281 s on one H100.", "HSE06 relaxations and searches for lower states under strain of the perfect supercell, in the DFT code, 4 runs (256 atoms): 427 to 849 s each on one H200.", "HSE06 relaxations and searches for lower states under strain, in the DFT code (257 atoms): 2,277 s on one H100.", "DD-r²SCAN relaxation and search for lower states of the perfect supercell, in the DFT code (256 atoms): 334 s on one H200.", "DD-r²SCAN relaxation and search for lower states, in the DFT code (257 atoms): 418 s on one H100.", "r²SCAN relaxation and search for lower states of the perfect supercell, in the DFT code (256 atoms): 602 s on 32 vCPUs (AMD EPYC).", "r²SCAN relaxation and search for lower states, in the DFT code, in which at least one calculation stopped for want of memory (257 atoms): 1,946 s on 32 vCPUs (AMD EPYC 9755).", "r²SCAN relaxation and search for lower states, in the DFT code (257 atoms): 862 s on 32 vCPUs (AMD EPYC)."]}